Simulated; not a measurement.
{"formula": "Sr4InGa", "space_group": "P-1", "property": "magnetic moments under pressure", "method": {"name": "r²SCAN, from cells of slightly less and more volume with the shape and atoms relaxed, at 0 K", "program": "dft", "known_error": "In our tests of r²SCAN on three strongly magnetic metals, the net moment's fall with pressure was within 12% of the measured one in two of them, but three times too small in YFe₂, and in 29 crystals whose d ln m/d ln V was 1 or more, another meta-GGA found no magnetic order in half, and typically differed by a factor of two in the rest."}, "caution": "Some of these results are doubtful; see the notes after them.", "structure": {"cell": {"a": 6.999, "b": 8.758, "c": 9.35, "alpha": 113.95, "beta": 102.38, "gamma": 101.97}, "sites": [["Sr", "2i", 0.0354, 0.3537, 0.2533], ["Sr", "2i", 0.1972, 0.8659, 0.3196], ["Sr", "2i", 0.3869, 0.3946, 0.6725], ["Sr", "2i", 0.4032, 0.1735, 0.9496], ["In", "2i", 0.4024, 0.7773, 0.6438], ["Ga", "2i", 0.1784, 0.49, 0.9954]], "relaxed_in": "r²SCAN", "starting_structure": "a calculated one from the Alexandria database"}, "values": {"log_moment_slope_with_log_volume": 0.63, "hydrostatic_bulk_modulus_GPa": 18.7}, "ground_state": {"method": "r²SCAN", "program": "dft", "energy_above_hull_meV_per_atom": 47, "magnetic_order": "ferrimagnetic"}, "notes_on_the_results": {"notes": ["With 2% less and more volume (steps of 0.02 in ln V), and the shape and atoms relaxed, in the same magnetic order, the pressure changes by +0.38 and −0.36 GPa, which is a bulk modulus of 18.7 GPa. Each 1% of volume changes a by 0.48%, b by 0.45% and c by 0.07%, and the angles too.", "The integral of the spin density's size, which is 0.20 μB per atom, changes by −1.36% when squeezed and by +1.18% when stretched, so d ln m/d ln V is 0.63. The net moment changes by +0.001 and −0.001 μB per formula unit.", "Its elastic constants didn't settle whether the structure is mechanically stable, and these results are for it with its symmetry kept.", "The remaining notes are on the crystal's structure and ground state.", "The crystal's relaxation began in space group C2/c with 12 atoms in the primitive cell, and didn't keep that symmetry.", "DFT often gives a metal weak moments that the real one lacks, so this one's may not be real."]}, "run_times": {"this_property": ["r²SCAN relaxation in a fixed cell, 11 runs (24 atoms, 120 k-points, spin-polarised): from 12 min (3 steps) to 36 min (4 steps) on 16 vCPUs (Intel Xeon), summing to 3.7 h."]}}